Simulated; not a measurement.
{"formula": "CuCrTiS4", "space_group": "P2", "property": "magnetic ground state among collinear orders", "method": {"name": "r²SCAN", "program": "dft", "known_error": "On insulators without a U in our tests, it told rightly whether a magnet has a net moment or is an antiferromagnet in 124 of 135, missed measured ordered moments by 0.4 μB on average, and gave an order to 9 of 22 that really have none. Its competing phases and elements may have used any of our builds. Put on one zero, their energies agreed within 0.13 meV per atom in nine of ten, but about one magnetic run in fifty ended in another state."}, "notes": ["The moments are spins alone, and a site's is that within a sphere whose radius is about 0.4 of its atom's shortest bond.", "A label such as Cr1 counts that element's sites, in the structure's order."], "caution": "Some of these results are doubtful; see the notes after them.", "values": {"magnetic_order": "antiferromagnetic", "kind_of_order_is_decided_in_this_method": true, "net_moment_μB_per_formula_unit": 0.0, "site_moments_μB": {"Cr1": [2.67, -2.67], "Cr2": [2.69, -2.69], "S2": [0.03, -0.03], "S4": [0.03, -0.03]}, "list_of_orders": [{"order": "the ground state's order (spins opposed in none of the Cr1–Cr2 pairs at 3.48 Å, all of the Cr1–Cr1 pairs at 5.88 Å and all of the Cr1–Cr2 pairs at 5.94 Å)", "energy_meV_per_magnetic_atom": -4.4}, {"order": "spins opposed in none of the Cr1–Cr2 pairs at 3.48 Å, none of the Cr1–Cr1 pairs at 5.88 Å and all of the Cr1–Cr2 pairs at 5.94 Å", "energy_meV_per_magnetic_atom": -4.0}, {"order": "spins opposed in none of the Cr1–Cr2 pairs at 3.48 Å, all of the Cr1–Cr1 pairs at 5.88 Å and none of the Cr1–Cr2 pairs at 5.94 Å", "energy_meV_per_magnetic_atom": -0.7}, {"order": "parallel spins", "energy_meV_per_magnetic_atom": 0}, {"order": "spins opposed in all of the Cr1–Cr2 pairs at 3.48 Å, none of the Cr1–Cr1 pairs at 5.88 Å and none of the Cr1–Cr2 pairs at 5.94 Å", "energy_meV_per_magnetic_atom": 0.4}]}, "structure": {"cell": {"a": 5.88, "b": 6.97, "c": 5.931, "beta": 95.29}, "sites": [["Cu", "1a", 0, 0, 0], ["Cu", "1a", 0, 0.4775, 0], ["Cr", "1c", 0.5, 1.0545, 0], ["Cr", "1d", 0.5, 0.3154, 0.5], ["Ti", "1c", 0.5, 0.5508, 0], ["Ti", "1d", 0.5, 0.8214, 0.5], ["S", "2e", 0.2598, 0.8091, 0.8153], ["S", "2e", 0.2653, 0.3039, 0.812], ["S", "2e", 0.2643, 0.5599, 0.3147], ["S", "2e", 0.2674, 0.0622, 0.3117]], "relaxed_in": "r²SCAN", "starting_structure": "a calculated one from the Materials Project"}, "ground_state": {"method": "r²SCAN", "program": "dft", "energy_above_hull_meV_per_atom": 88}, "notes_on_the_results": {"notes": ["By their coarse meshes of k-points, the list's energies can be several meV off.", "The crystal's relaxation moved far from the starting structure.", "The crystal lies 88 meV per atom above another structure of this formula, one from the Materials Project in space group Imma.", "Spins are parallel out to 3.48 Å, and opposed in all of the Cr1–Cr1 pairs at 5.88 Å and in all of the Cr2–Cr2 pairs at 5.88 Å. The spins form (110) layers 1.2 to 3.3 Å apart, two up and two down.", "This is the lowest state found from 13 collinear starts. The list's distances and energies, per Cr, are from rougher runs with fewer k-points, on the structure relaxed from parallel spins. With the full k-points, and relaxed only where that promised a gain, this state lies 4.5 meV per Cr below parallel spins. Relaxing this order promised next to no gain, so its structure is the one to which the parallel start relaxed. The list leaves out further states, from +1.7 up.", "Without a U, the gap in r²SCAN of a compound with moments on an open d shell can be several times too narrow."]}}